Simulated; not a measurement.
{"material": "amorphous In₇₂Zn₁₆Sn₁₂ oxide", "family": "amorphous oxide semiconductors", "design": {"base": "In", "second": "Zn", "second_percent": 16, "third": "Sn", "third_percent": 12, "fourth": null, "fourth_percent": 0}, "nominal_atomic_percent": {"In": 29.03, "O": 59.68, "Sn": 4.84, "Zn": 6.45}, "method": "One cell of this glass, which learned potentials quenched from the melt and DFT then relaxed. One cell's values scatter about the glass's. Springs kept the hot anions from pairing. So fast a quench leaves more disorder than a real glass has, and the composition may really crystallise or unmix. VASP then calculated the cells in r²SCAN+rVV10 at one k-point, without spin. A cell counts as relaxed if no force is over 0.15 eV/Å. A learned potential proposes how the ions follow a strain or a field, and directions in which it slides are pinned. That can leave one cell's modulus a fifth too high. The moduli are Voigt's averages, an upper bound. Neighbours are counted within 1.32 times the cation's usual distance to its three nearest anions, and their means are over the cations. The mean bond length averages each kind of bond's median. The formation energy is from the elements' crystals and molecules, whose runs had their own cutoff and k-meshes, with no correction. The electrons' responses are plain r²SCAN's. ε∞ is from our DFT code, by perturbation theory on a 3×3×3 mesh, with the cells as VASP had relaxed them. The ions' part of κ is VASP's, with Born charges from a finite field at one k-point. The spectrum is VASP's, of independent electrons on a 3×3×3 mesh, with the empty bands raised by HSE06's shift. Tauc's line is fitted where α is 30,000 to 200,000 per cm, and no gap is given where it ends well below the cells' lowest transitions. The index is at 633 nm, from our DFT code's ε∞, with that spectrum's dispersion.", "check_against_measurements": {"summary": "Against measurements on dense films and bulk glasses of oxides and oxynitrides, this method's mean error, and its root-mean-square error in a change, were: density 1% low and 5% (45 cases); Young's modulus 18% low and 21% (29 cases); index 1% high and 3% (34 cases); dielectric constant κ 3% low and 37% (76 cases); Tauc gap 13% low and 23% (31 cases, and 1 with no value). Over amorphous materials of all sorts, they were 1% high and 2% for 50 bond lengths, and 1% high and 13% for 53 coordination numbers. No formation energy or thermal conductivity was compared. Those cases had ε∞ from VASP's finite field at one k-point, so the index and κ with our DFT code's ε∞ haven't been compared with measurements.", "properties": {"density": {"bar": "met", "least_change_taken_as_resolved": "12%"}, "Young's modulus": {"bar": "missed, with an error in a change of 21% (23% among films), against a bar of 11% and 64% for predicting no change", "least_change_taken_as_resolved": "26%"}, "refractive index": {"bar": "missed, with an error in a change of 4.1% among films, against a bar of 3.5% and 19% for predicting no change", "least_change_taken_as_resolved": "7%"}, "dielectric constant κ": {"bar": "missed, with an error in a change of 37% (45% among films), against a bar of 15% and 90% for predicting no change", "least_change_taken_as_resolved": "57%"}, "mean bond length": {"bar": "missed, with an error in a change of 2.7% among films, against a bar of 2% and 22% for predicting no change", "least_change_taken_as_resolved": "4%"}, "mean coordination number": {"bar": "missed, with an error in a change of 13% (15% among films), against a bar of 10% and 69% for predicting no change", "least_change_taken_as_resolved": "17%"}}}, "atoms_in_the_cell": {"In": 30, "O": 62, "Sn": 5, "Zn": 7}, "density_g_per_cm3": 6.824, "youngs_modulus_gpa": 114.131, "mean_coordination": 5.429, "mean_bond_length_angstrom": 2.129, "formation_energy_ev_per_atom": -1.763, "static_dielectric_constant": 18.859, "refractive_index": 2.223, "bulk_modulus_gpa": 127.096, "shear_modulus_gpa": 42.26, "electronic_dielectric_constant": 4.598, "hse06_gap_between_levels_at_gamma_ev": 1.721, "failures": [], "structure_from_the_learned_potential": {"cubic_cell_side_angstrom": 11.0, "positions_angstrom": {"In": [[8.601, 6.16, 6.881], [10.913, 1.25, 0.65], [6.737, 5.424, 9.934], [5.613, 10.677, 0.514], [5.938, 8.421, 8.07], [6.705, 3.33, 6.542], [3.884, 5.259, 7.673], [4.5, 4.755, 1.318], [10.004, 6.948, 3.949], [7.448, 2.451, 0.619], [9.774, 1.151, 5.967], [3.129, 4.139, 4.103], [5.377, 6.472, 5.059], [2.978, 1.822, 0.934], [5.254, 2.404, 9.295], [10.514, 8.722, 6.927], [2.729, 8.733, 6.103], [0.988, 8.961, 0.448], [1.166, 5.198, 0.839], [8.123, 1.628, 3.41], [3.291, 1.755, 6.78], [8.873, 9.875, 1.374], [8.336, 0.115, 8.943], [6.538, 0.218, 6.239], [10.886, 3.412, 3.086], [3.484, 10.173, 9.078], [4.445, 9.39, 3.505], [6.474, 7.333, 2.003], [9.919, 3.619, 9.424], [9.024, 5.227, 1.33]], "O": [[10.1, 5.555, 5.425], [2.823, 3.901, 0.291], [8.0, 1.672, 7.103], [4.323, 9.678, 7.205], [8.185, 0.026, 4.816], [5.287, 10.919, 4.625], [10.785, 5.52, 2.515], [5.944, 4.245, 8.317], [4.08, 3.01, 2.511], [4.896, 6.974, 7.045], [1.521, 8.423, 7.794], [9.46, 4.301, 7.552], [6.448, 1.23, 2.076], [5.391, 6.335, 0.244], [7.132, 5.192, 5.648], [2.485, 10.07, 4.288], [4.13, 0.891, 10.349], [8.17, 6.323, 2.997], [1.43, 1.855, 10.228], [5.712, 3.565, 0.019], [2.241, 0.291, 7.762], [8.291, 4.108, 10.529], [0.382, 2.303, 7.173], [4.312, 4.624, 5.678], [0.049, 10.386, 1.74], [6.246, 8.207, 4.131], [10.158, 10.707, 7.538], [2.668, 5.389, 2.438], [6.45, 2.547, 4.542], [7.31, 9.887, 7.586], [8.969, 1.041, 1.468], [8.853, 7.977, 5.823], [10.169, 7.16, 8.34], [5.532, 5.53, 3.057], [1.611, 5.409, 7.195], [0.149, 0.287, 4.635], [1.311, 1.865, 2.31], [3.338, 1.973, 4.762], [0.612, 4.752, 9.64], [6.834, 1.053, 10.129], [0.542, 8.261, 5.143], [0.618, 7.014, 10.804], [0.366, 10.481, 10.173], [6.861, 9.418, 1.651], [3.411, 3.216, 8.256], [8.738, 9.557, 10.317], [4.027, 0.231, 2.092], [1.195, 3.708, 4.715], [5.313, 9.207, 9.919], [1.173, 8.115, 2.41], [9.49, 8.902, 3.213], [3.107, 6.309, 9.368], [7.418, 6.904, 8.534], [5.327, 1.654, 7.241], [10.637, 3.527, 0.921], [2.82, 9.083, 10.645], [9.574, 2.69, 4.524], [9.811, 1.576, 9.609], [3.569, 7.572, 4.614], [8.086, 6.733, 0.269], [4.341, 8.089, 1.892], [8.078, 3.583, 2.336]], "Sn": [[1.162, 6.645, 8.834], [0.493, 9.593, 3.609], [0.535, 0.765, 8.69], [0.19, 4.232, 6.391], [5.003, 1.52, 3.473]], "Zn": [[8.846, 7.73, 9.762], [1.842, 1.001, 4.014], [7.919, 9.092, 4.498], [2.098, 3.554, 9.534], [4.107, 7.7, 10.786], [7.22, 4.667, 3.718], [2.8, 7.247, 2.849]]}}, "structure_relaxed_by_dft": {"cubic_cell_side_angstrom": 11.012, "positions_angstrom": {"In": [[8.605, 6.176, 6.879], [10.927, 1.257, 0.657], [6.748, 5.432, 9.936], [5.614, 10.691, 0.505], [5.932, 8.432, 8.075], [6.716, 3.336, 6.551], [3.891, 5.262, 7.681], [4.511, 4.753, 1.322], [10.04, 6.963, 3.937], [7.466, 2.457, 0.619], [9.781, 1.15, 5.979], [3.124, 4.139, 4.113], [5.375, 6.48, 5.058], [2.985, 1.83, 0.933], [5.253, 2.403, 9.308], [10.53, 8.734, 6.942], [2.727, 8.74, 6.106], [0.972, 8.961, 0.453], [1.177, 5.19, 0.836], [8.127, 1.632, 3.42], [3.303, 1.744, 6.79], [8.877, 9.889, 1.382], [8.344, 0.116, 8.956], [6.542, 0.22, 6.252], [10.892, 3.409, 3.089], [3.46, 10.169, 9.095], [4.454, 9.406, 3.505], [6.49, 7.344, 2.004], [9.924, 3.618, 9.419], [9.044, 5.24, 1.326]], "O": [[10.12, 5.579, 5.426], [2.835, 3.902, 0.28], [8.013, 1.674, 7.125], [4.317, 9.692, 7.21], [8.194, 0.03, 4.828], [5.296, 10.934, 4.63], [10.81, 5.513, 2.517], [5.948, 4.248, 8.327], [4.086, 3.016, 2.518], [4.895, 6.982, 7.048], [1.529, 8.428, 7.81], [9.452, 4.309, 7.549], [6.458, 1.233, 2.078], [5.4, 6.332, 0.242], [7.137, 5.2, 5.65], [2.488, 10.085, 4.28], [4.123, 0.889, 10.355], [8.201, 6.347, 2.992], [1.431, 1.854, 10.241], [5.723, 3.559, 0.024], [2.234, 0.288, 7.768], [8.305, 4.118, 10.538], [0.365, 2.309, 7.19], [4.318, 4.633, 5.683], [0.058, 10.404, 1.741], [6.251, 8.22, 4.138], [10.167, 10.719, 7.55], [2.676, 5.389, 2.44], [6.459, 2.545, 4.557], [7.31, 9.896, 7.604], [8.98, 1.042, 1.478], [8.87, 7.995, 5.835], [10.18, 7.163, 8.35], [5.56, 5.541, 3.053], [1.603, 5.416, 7.196], [0.149, 0.297, 4.645], [1.324, 1.879, 2.314], [3.348, 1.979, 4.773], [0.606, 4.754, 9.649], [6.841, 1.052, 10.146], [0.555, 8.288, 5.158], [0.625, 7.009, 10.822], [0.387, 10.482, 10.176], [6.863, 9.429, 1.641], [3.411, 3.219, 8.254], [8.766, 9.573, 10.334], [4.037, 0.231, 2.091], [1.189, 3.705, 4.722], [5.304, 9.215, 9.928], [1.143, 8.105, 2.424], [9.502, 8.925, 3.22], [3.108, 6.308, 9.375], [7.42, 6.913, 8.536], [5.336, 1.653, 7.257], [10.648, 3.521, 0.918], [2.811, 9.079, 10.669], [9.581, 2.694, 4.535], [9.818, 1.572, 9.632], [3.571, 7.583, 4.611], [8.098, 6.746, 0.262], [4.353, 8.095, 1.898], [8.101, 3.593, 2.34]], "Sn": [[1.163, 6.648, 8.845], [0.495, 9.616, 3.614], [0.531, 0.768, 8.703], [0.179, 4.237, 6.394], [5.012, 1.523, 3.475]], "Zn": [[8.852, 7.745, 9.765], [1.849, 1.01, 4.021], [7.927, 9.101, 4.513], [2.094, 3.552, 9.533], [4.117, 7.708, 10.818], [7.25, 4.681, 3.724], [2.788, 7.253, 2.845]]}}, "run_times": ["r²SCAN response to a field in our DFT code, 4 runs (97 to 104 atoms): 33 to 34 s each on one H100."]}